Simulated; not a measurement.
{"formula": "Sr7Hf(BO3)6", "space_group": "R-3", "property": "point defect", "of": {"defect": "Si on B's site"}, "method": {"name": "DD-RSH-CAM supercell at one k-point, with the atoms held where r²SCAN left them after a search in PBEsol, and corrected for its size", "program": "VASP 6.6.1, with our DFT code for the band gap and the permittivities, and pydefect 0.10.1 for the correction", "known_error": "Seventeen donors' levels were 0.19 eV from measured ones on average, but the six deeper than 0.1 eV were 0.4 off and the worst 1.7."}, "notes": ["Charges from +1 to −1 were calculated, in a supercell of 64 atoms whose images lie 9.6 Å apart. There, at one mean-value k-point, away from Γ, VASP relaxed eleven defect structures with PBEsol, and then, with r²SCAN, the best at each charge that the defect held. A relaxation stops, often at its first step in the second functional, once it is predicted to gain under 4 meV more in the first or 8 meV in the second, and that gain is counted. One that runs out of steps may have up to 50 meV left. The size correction (after Kumagai and Oba) uses a static permittivity of 10.5 to 11.1 by axis.", "VASP then ran DD-RSH-CAM on three of the defect's structures and on the perfect cell, with the atoms held. Those are the states that were stable in r²SCAN or might become so, and the hybrid hasn't tested any other charge. The valence-band top is the perfect cell's highest level, moved by r²SCAN's step from its k-point to the true top, and the gap of 8.3 eV is DD-RSH-CAM's by our DFT code. These values leave out spin–orbit coupling, which hardly changes the ground state's gap. DD-RSH-CAM's share of exact exchange falls from 100% at short range to 34% at long range, which is the inverse of the crystal's electronic permittivity, and is half way between at 0.3 Å. Where a band edge is made of d levels whose shell isn't full, DD-RSH-CAM's gap can be far too wide: by 1 to 3 eV in the monoxides from MnO to NiO (Liu et al., 2020, J. Phys.: Condens. Matter 32, 015502). In our tests it is 0.7 eV too wide in TiO₂, whose shell is empty, and in LiCoO₂, whose cobalt has no moment, it is 6.5 eV where HSE06 gives 4.2.", "Only the nearest neighbours are listed, so longer bonds may be left out.", "The remaining notes are on the crystal's structure and ground state.", "The gap in r²SCAN is typically 20 to 30% too narrow, by our tests."], "structure": {"cell": {"a": 12.497, "c": 9.413}, "sites": [["Sr", "3a", 0, 0, 0], ["Sr", "18f", 0.0406, 0.4628, 0.316], ["Hf", "3b", 0, 0, 0.5], ["B", "18f", 0.0553, 0.1988, 0.2429], ["O", "18f", 0.0067, 0.7428, 0.7992], ["O", "18f", 0.0399, 0.1561, 0.3844], ["O", "18f", 0.0475, 0.8669, 0.1581]], "relaxed_in": "r²SCAN", "starting_structure": "a calculated one from the Materials Cloud three-dimensional crystals database, as copied in the data set Massive Atomic Diversity"}, "values": {"host_band_gap_eV": 8.28, "stable_charges": [1, -1], "transition_levels": [{"charges": "+1/-1", "above_valence_band_eV": 6.18, "below_conduction_band_eV": 2.1}]}, "ground_state": {"method": "r²SCAN", "program": "our DFT code", "energy_above_hull_meV_per_atom": 0, "magnetic_order": "none"}, "notes_on_the_results": {"notes": ["As the Fermi level rises through the gap, the defect's charge goes from +1 to −1. (+1/−1) lies 6.18 eV above the valence-band top and 2.10 eV below the conduction-band bottom. It takes more than one electron at once (negative U), and there the charge 0 lies 0.55 eV higher.", "Counting from the valence-band top, the study from r²SCAN's energies, in HSE06's gap of 6.1 eV, has (+1/−1) at 4.59 eV. That puts (+1/−1) 1.53 eV below HSE06's conduction-band bottom.", "At a charge of +1, it has 4 O at 1.60 to 1.72 Å, where B had 3 O at 1.36 to 1.41 Å, and lies 0.5 Å off the site, and 2 O atoms have moved 0.8 to 0.9 Å towards the defect's site. At a charge of −1, it has 3 O at 1.64 to 1.69 Å, where B had 3 O at 1.36 to 1.41 Å, and lies 0.5 Å off the site."]}, "run_times": {"this_property": ["Our DFT code, r²SCAN DFPT permittivity and Born charges with their ground state (32 atoms, 3×3×3 k-mesh, further k-points of its own for the field's response): 23 s on 16 vCPUs (AMD EPYC).", "Our DFT code, RPA@r²SCAN dielectric matrix at one q-point with its ground state (32 atoms, 1 k-point, 1,770 empty bands, 150 eV screening cutoff): 39 s on 16 vCPUs (AMD EPYC).", "Our DFT code, DD-RSH-CAM single point (32 atoms, 3×3×3 k-mesh): 99 s on 16 vCPUs (AMD EPYC).", "Our DFT code, DD-RSH-CAM's screened stand-in single point with band energies (32 atoms, 3×3×3 k-mesh, bands at 1 k-point): 2.1 min on 16 vCPUs (AMD EPYC).", "Our DFT code, HSE06 single point with band energies (32 atoms, 3×3×3 k-mesh, bands at 1 k-point): 1.9 min on 16 vCPUs (AMD EPYC).", "Our DFT code, r²SCAN single point with band energies (32 atoms, 54 k-points, bands at 4 k-points): 10 s on 16 vCPUs (AMD EPYC).", "Our DFT code, r²SCAN DFPT Γ-point phonons, permittivity and Born charges with their ground state (32 atoms, 3×3×3 k-mesh, further k-points of its own for the field's response): 76 s on 16 vCPUs (AMD EPYC).", "pydefect, finite-size charge corrections, 12 runs: 3 s each on 4 vCPUs (AMD EPYC), summing to 36 s.", "Its runs, timed or not, include those on the perfect crystal, and the semilocal search for the defect's structures."]}}